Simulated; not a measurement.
{"formula": "YScN2", "space_group": "P4/mmm", "property": "Seebeck coefficient against doping and temperature", "of": {"carriers": "electrons"}, "method": {"name": "Boltzmann equation at a constant relaxation time, on HSE06's bands with spin–orbit coupling, as our own script fitted them to its levels and r²SCAN's", "program": "The DFT code and BoltzTraP2 26.3.1", "known_error": "In our tests on 16 doped crystals with gaps under 1 eV in r²SCAN, it missed 66 measured coefficients by 20 μV/K in the median, and nine in ten by under 70."}, "notes": ["BoltzTraP2 interpolated the bands from 279 k-points that symmetry leaves distinct, and misses further points near the edges by about 1 meV.", "Each mass is that of one parabolic band with as many electrons and the same conductivity or Seebeck coefficient. Those are of the electrons alone, and count the undoped crystal's own among them.", "The values without an axis are for grains of all orientations side by side.", "While one sign of carrier conducts, the coefficient depends on how the relaxation time changes with energy, and not on its length. The second set of values has scattering in proportion to the density of states, which in doped crystals missed measurements by more, nearly always falling short, and sometimes had the wrong sign.", "The highest power factor is sought among the dopings of 10¹⁷ to 10²¹ per cm³ that give the coefficient the carriers' own sign, and leave the Fermi level within 0.5 eV of the gap.", "Doping only moves the Fermi level in the static crystal's bands, which is crude at 10²¹ per cm³. Phonon drag and polarons are left out, and whether the crystal can be so doped or so heated isn't calculated."], "caution": "Some of these results are doubtful; see the notes after them.", "structure": {"cell": {"a": 3.34, "c": 4.71}, "sites": [["Y", "1a", 0, 0, 0], ["Sc", "1d", 0.5, 0.5, 0.5], ["N", "1b", 0, 0, 0.5], ["N", "1c", 0.5, 0.5, 0]], "relaxed_in": "r²SCAN", "starting_structure": "a calculated one from the Open Quantum Materials Database"}, "values": {"net_doping_per_cm3": [1e+18, 1e+19, 1e+20, 1e+21], "seebeck_coefficient_microvolt_per_K": {"300 K": [-451, -256, -94, -23], "600 K": [-541, -344, -161, -47], "900 K": [-562, -398, -209, -69]}, "seebeck_coefficient_with_scattering_by_density_of_states_microvolt_per_K": {"300 K": [-398, -209, -62, -11], "600 K": [-490, -294, -118, -23], "900 K": [-524, -345, -160, -36]}, "seebeck_coefficient_by_axis_microvolt_per_K": {"a": {"300 K": [-452, -257, -94, -24], "600 K": [-542, -345, -162, -47], "900 K": [-563, -398, -209, -69]}, "c": {"300 K": [-449, -255, -93, -23], "600 K": [-540, -343, -161, -46], "900 K": [-561, -397, -208, -68]}}, "conductivity_over_relaxation_time_1e18_per_ohm_m_s": {"300 K": [0.11, 1.1, 10, 84], "600 K": [0.1, 1.0, 10, 84], "900 K": [0.11, 0.99, 9.7, 83]}, "conductivity_over_relaxation_time_by_axis_1e18_per_ohm_m_s": {"a": {"300 K": [0.11, 1.1, 10, 84], "600 K": [0.1, 1.0, 9.9, 84], "900 K": [0.1, 0.98, 9.6, 83]}, "c": {"300 K": [0.11, 1.1, 11, 84], "600 K": [0.11, 1.1, 10, 84], "900 K": [0.11, 1.0, 9.8, 83]}}, "undoped_seebeck_coefficient_microvolt_per_K": {"600 K": -305, "900 K": -208}, "undoped_seebeck_coefficient_with_scattering_by_density_of_states_microvolt_per_K": {"600 K": -474, "900 K": -363}, "undoped_seebeck_coefficient_by_axis_microvolt_per_K": {"a": {"600 K": -312, "900 K": -211}, "c": {"600 K": -294, "900 K": -201}}, "undoped_conductivity_over_relaxation_time_1e18_per_ohm_m_s": {"600 K": 0.0007, "900 K": 0.031}, "undoped_conductivity_over_relaxation_time_by_axis_1e18_per_ohm_m_s": {"a": {"600 K": 0.00069, "900 K": 0.03}, "c": {"600 K": 0.00072, "900 K": 0.032}}, "undoped_carriers_of_each_sign_per_cm3": {"600 K": 4400000000000000.0, "900 K": 2e+17}, "fermi_level_above_the_conduction_band_bottom_eV": {"300 K": [-0.07, 0.0, 0.1, 0.45], "600 K": [-0.19, -0.07, 0.08, 0.44], "900 K": [-0.34, -0.16, 0.04, 0.43]}, "conductivity_mass_in_electron_masses": {"300 K": [0.26, 0.26, 0.27, 0.33], "600 K": [0.27, 0.27, 0.28, 0.34], "900 K": [0.28, 0.28, 0.29, 0.34]}, "seebeck_mass_in_electron_masses": {"300 K": [0.72, 0.72, 0.72, 0.78], "600 K": [0.72, 0.72, 0.73, 0.78], "900 K": [0.74, 0.74, 0.74, 0.79]}, "highest_power_factor_over_relaxation_time_1e10_W_per_m_K2_s": {"300 K": 9.7, "600 K": 27, "900 K": 48}, "doping_at_that_power_factor_per_cm3": {"300 K": 5e+19, "600 K": 2e+20, "900 K": 3e+20}, "seebeck_coefficient_at_that_power_factor_microvolt_per_K": {"300 K": -137, "600 K": -133, "900 K": -138}, "gap_of_these_bands_eV": 0.97}, "ground_state": {"method": "r²SCAN", "program": "dft", "energy_above_hull_meV_per_atom": 97, "magnetic_order": "none"}, "notes_on_the_results": {"notes": ["The bands are r²SCAN's, corrected by a fit to HSE06's own levels at 68 k-points. Near the edges the fit misses a point that is left out of it by about 1 meV, on average.", "The bands have a gap of 0.97 eV, against a gap of 0.41 eV in r²SCAN with spin–orbit coupling.", "Within 0.3 eV of their bottom, the conduction bands have minima at M (one valley, shared by 2 bands) and at Γ (one valley). Valleys with a barrier of under 15 meV between them count as one.", "The undoped crystal's own electrons and holes change the coefficient by 10 μV/K or more up to 10¹⁸ per cm³ at 900 K, and the second set's often at heavier doping and lower temperature too. Those values hang on the gap, and on giving electrons and holes the same relaxation time.", "The undoped values hang on the gap, and the coefficient above all on the assumption that electrons and holes have the same relaxation time. At 600 K they hold only for a perfect crystal, since a real one's defects can outnumber so few carriers. At 300 K the gap is too wide for the sums to give them.", "The remaining notes are on the crystal's structure and ground state.", "Another structure of this formula, one from the Materials Project in space group R-3m, lies 39 meV per atom below the crystal.", "In r²SCAN, a gap as narrow as this crystal's is often half the real one, or less."]}, "run_times": {"this_property": ["r²SCAN+SOC single point with band energies, 5 runs (4 atoms, 360 k-points): from 11 s (bands at 44 k-points) to 26 s (bands at 100 k-points) on 4 vCPUs (Intel Xeon), summing to 99 s.", "Gaussian-process model of a hybrid's correction to the bands, 3 runs: 1 to 2 s each on 4 vCPUs (AMD EPYC), summing to 5 s.", "HSE06+SOC single point with band energies, 2 runs (4 atoms, 108 k-points, light settings): 20 s (bands at 20 k-points) and 33 s (bands at 28 k-points) on 16 vCPUs (Intel Xeon).", "BoltzTraP2, band interpolation and Boltzmann transport (4 atoms, 7 bands, 279 irreducible k-points): 27 s on 4 vCPUs (AMD EPYC).", "BoltzTraP2, band interpolation and search for valleys (4 atoms, 7 bands, 279 irreducible k-points): 25 s on 4 vCPUs (AMD EPYC).", "Together these used 25 vCPU-minutes."]}}